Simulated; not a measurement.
{"material": "amorphous Al₀.₇Sc₀.₃O₁.₂₉N₀.₁₄ on Ga₂AsP", "family": "amorphous insulators on silicon, germanium and other cubic channels", "design": {"channel": "Ga2AsP", "host": "Al", "guest": "Sc", "share": 0.3, "nitrogen": 0.1}, "what": "one periodic stack of amorphous Al₀.₇Sc₀.₃O₁.₂₉N₀.₁₄ and Ga₂AsP(001), with two interfaces", "formula": "Al42Ga48Sc18As20N10O87P20", "method": "A stack is periodic, with two abrupt interfaces on Ga₂AsP(001), and has no native oxide, interlayer, hydrogen or fixed charge. Both of the channel's faces end in Ga. The insulator has just enough extra anions to take the electrons of the faces' cut bonds. The channel is an unstrained, ordered cell of eight atoms, and not a random alloy. The insulator was melted and quenched between the faces by the learned potential PET-MAD, with every mass set to 25 u, under restraints that keep the channel whole, its back bonds free of anions, the anions apart and the film unpolarised. Then r²SCAN relaxed it for up to about eight steps at one k-point, with the channel's inner planes held, and lined up the two sides by the potentials at their atoms. The insulator's edges are medians over 6 cells of the glass alone, which PET-MAD quenched and r²SCAN relaxed. They are from PBE0 with 1/ε∞ of exact exchange, in one snapshot of PET-MAD's zero-point and 300 K vibrations. The channel's edges are HSE06's at r²SCAN's lattice, with the valence edge raised as spin–orbit coupling raises r²SCAN's. The code is our DFT code, but for the channel's lattice and spin–orbit shift and the glass's ε∞, which are VASP's.", "check_against_measurements": {"summary": "This method failed its check, against internal photoemission from one group on 12 channels and photoemission from seven groups on silicon. Between channels, a change in the insulator's conduction edge over the channel's valence edge was 0.68 eV off (root mean square), where 0.5 was allowed and predicting no change gives 0.70. A change of insulator was 0.69 eV off for electrons, against 0.64, and 0.87 for holes, against 0.92. Without silica, both were about twice as far off as predicting no change. Against internal photoemission, the conduction edges of insulators other than silica lay 0.5 eV too low on silicon, on average, and 0.5 eV too high on germanium. Barriers for holes were 0.7 eV too high on average, and Al₂O₃'s and HfO₂'s on silicon 0.9 to 2.3 eV too high. Nine of the alloy channels weren't compared, SiGe among them. The channel's gap, which the barrier for electrons subtracts, is unchecked, as are the density, the permittivity and the bonds.", "properties": {}}, "caveats": ["The potential feels no long-range field, and it sets where the ions near the interface end up, and so the interface's dipole. Melting eight pairs again in r²SCAN moved their mean barriers by up to 0.7 eV, and the standard errors leave that out.", "A stack has a gap if r²SCAN gives it over 0.3 eV at its one k-point. The others are averaged in, and the mean is unsound if they are the majority.", "By our own rule, a cell is partly crystallised if its cations' strongest Bragg peak is over half a perfect crystal's. Glassy ones have 0.15 to 0.4 of it, and some lie between.", "The hybrid's gaps of these glasses can miss those of real films by about 2 eV either way. Silica's is 9.9 eV against a measured 8.9 (Afanas'ev and Stesmans, 2000)."], "this_stack": {"electron_barrier_ev": 1.627, "hole_barrier_ev": 2.524, "r2scan_gap_at_one_k_point_ev": 2.058}, "mean_of_all_stacks": {"electron_barrier_ev": 1.739, "hole_barrier_ev": 2.416, "percent_with_a_gap": 100.0}, "partly_crystallised": false, "strongest_bragg_peak_of_the_cations": 0.201, "mean_atom_of_the_channel_faces": {"bonds_to_insulator_anions": 2.062, "bonds_to_insulator_cations": 0.438, "bonds_along_the_face": 0.0, "share_with_under_four_bonds": 0.0}, "largest_force_left_ev_angstrom": 0.04, "quench_ps": 13.8, "structure_from_learned_potential": {"lattice_angstrom": [[11.115, 0.0, 0.0], [0.0, 11.115, 0.0], [0.0, 0.0, 31.42]], "sites_fractional": [["Ga", 0.0084, 0.9769, 0.4401], ["Ga", 0.2883, 0.2733, 0.4391], ["Ga", 0.9853, 0.4459, 0.4488], ["Ga", 0.2644, 0.77, 0.4465], ["Ga", 0.493, 0.9778, 0.4442], ["Ga", 0.7475, 0.2163, 0.4454], ["Ga", 0.5072, 0.4808, 0.4363], ["Ga", 0.7669, 0.7761, 0.445], ["P", 0.1355, 0.3774, 0.3992], ["As", 0.3815, 0.1185, 0.3984], ["P", 0.135, 0.8676, 0.3964], ["As", 0.3786, 0.6273, 0.4012], ["P", 0.6335, 0.3578, 0.396], ["As", 0.8927, 0.1251, 0.3986], ["P", 0.6327, 0.8811, 0.3977], ["As", 0.8786, 0.6167, 0.4047], ["Ga", 0.0119, 0.2548, 0.3535], ["Ga", 0.2452, 0.0009, 0.3532], ["Ga", 0.0025, 0.7428, 0.3556], ["Ga", 0.2502, 0.5081, 0.3544], ["Ga", 0.5048, 0.2467, 0.3523], ["Ga", 0.7503, 0.0057, 0.354], ["Ga", 0.508, 0.7526, 0.3553], ["Ga", 0.7478, 0.5005, 0.3553], ["P", 0.125, 0.125, 0.3095], ["As", 0.375, 0.375, 0.3095], ["P", 0.125, 0.625, 0.3095], ["As", 0.375, 0.875, 0.3095], ["P", 0.625, 0.125, 0.3095], ["As", 0.875, 0.375, 0.3095], ["P", 0.625, 0.625, 0.3095], ["As", 0.875, 0.875, 0.3095], ["Ga", 0.0044, 0.0, 0.2653], ["Ga", 0.2456, 0.25, 0.2653], ["Ga", 0.0044, 0.5, 0.2653], ["Ga", 0.2456, 0.75, 0.2653], ["Ga", 0.5044, 0.0, 0.2653], ["Ga", 0.7456, 0.25, 0.2653], ["Ga", 0.5044, 0.5, 0.2653], ["Ga", 0.7456, 0.75, 0.2653], ["P", 0.125, 0.375, 0.2211], ["As", 0.375, 0.125, 0.2211], ["P", 0.125, 0.875, 0.2211], ["As", 0.375, 0.625, 0.2211], ["P", 0.625, 0.375, 0.2211], ["As", 0.875, 0.125, 0.2211], ["P", 0.625, 0.875, 0.2211], ["As", 0.875, 0.625, 0.2211], ["Ga", 0.0044, 0.25, 0.1769], ["Ga", 0.2456, 0.0, 0.1769], ["Ga", 0.0044, 0.75, 0.1769], ["Ga", 0.2456, 0.5, 0.1769], ["Ga", 0.5044, 0.25, 0.1769], ["Ga", 0.7456, 0.0, 0.1769], ["Ga", 0.5044, 0.75, 0.1769], ["Ga", 0.7456, 0.5, 0.1769], ["P", 0.125, 0.125, 0.1327], ["As", 0.375, 0.375, 0.1327], ["P", 0.125, 0.625, 0.1327], ["As", 0.375, 0.875, 0.1327], ["P", 0.625, 0.125, 0.1327], ["As", 0.875, 0.375, 0.1327], ["P", 0.625, 0.625, 0.1327], ["As", 0.875, 0.875, 0.1327], ["Ga", 0.0129, 0.9981, 0.0879], ["Ga", 0.2476, 0.245, 0.0877], ["Ga", 0.0052, 0.4998, 0.0885], ["Ga", 0.2495, 0.7488, 0.0876], ["Ga", 0.5097, 0.9967, 0.0874], ["Ga", 0.7522, 0.2426, 0.0896], ["Ga", 0.5047, 0.5032, 0.0878], ["Ga", 0.7458, 0.7469, 0.0873], ["P", 0.1306, 0.3766, 0.0444], ["As", 0.3758, 0.1155, 0.0413], ["P", 0.1401, 0.8807, 0.0413], ["As", 0.3746, 0.6278, 0.0413], ["P", 0.6282, 0.3666, 0.049], ["As", 0.8872, 0.1228, 0.0438], ["P", 0.632, 0.8762, 0.0414], ["As", 0.8748, 0.6185, 0.0425], ["Ga", 0.9933, 0.2735, 0.0015], ["Ga", 0.2741, 0.9874, 0.9892], ["Ga", 0.0058, 0.758, 0.0054], ["Ga", 0.268, 0.4746, 0.9986], ["Ga", 0.4872, 0.2661, 0.0044], ["Ga", 0.7837, 0.9771, 0.9993], ["Ga", 0.4864, 0.7739, 0.9986], ["Ga", 0.755, 0.4693, 0.0023], ["O", 0.0254, 0.9759, 0.57], ["O", 0.2896, 0.7038, 0.6909], ["O", 0.0595, 0.1008, 0.7757], ["O", 0.7545, 0.0655, 0.954], ["Sc", 0.6256, 0.3728, 0.6931], ["Al", 0.7223, 0.4576, 0.5036], ["O", 0.6934, 0.5535, 0.5499], ["N", 0.2382, 0.6502, 0.768], ["O", 0.878, 0.4757, 0.4959], ["O", 0.7196, 0.0779, 0.4779], ["O", 0.398, 0.3831, 0.4662], ["O", 0.6117, 0.5467, 0.4768], ["Sc", 0.6172, 0.1898, 0.7772], ["Sc", 0.4596, 0.8366, 0.9046], ["N", 0.3934, 0.383, 0.9777], ["Sc", 0.3205, 0.6256, 0.8269], ["Al", 0.606, 0.7261, 0.8381], ["O", 0.6327, 0.0862, 0.8831], ["O", 0.23, 0.6434, 0.5762], ["O", 0.7794, 0.1611, 0.7409], ["O", 0.1749, 0.7633, 0.4957], ["Sc", 0.4313, 0.8908, 0.5311], ["Sc", 0.0544, 0.5764, 0.7726], ["O", 0.546, 0.7201, 0.9475], ["Al", 0.0254, 0.1216, 0.5946], ["Sc", 0.6078, 0.1587, 0.5222], ["O", 0.9951, 0.2975, 0.482], ["O", 0.2075, 0.5683, 0.8723], ["O", 0.5928, 0.2665, 0.5756], ["Sc", 0.9623, 0.8253, 0.6013], ["O", 0.3892, 0.0021, 0.8754], ["O", 0.2466, 0.2174, 0.798], ["O", 0.6321, 0.6966, 0.6701], ["O", 0.7332, 0.0894, 0.5637], ["O", 0.751, 0.482, 0.7239], ["Al", 0.1206, 0.8897, 0.5302], ["Al", 0.9529, 0.3699, 0.5355], ["N", 0.4807, 0.5205, 0.706], ["O", 0.8716, 0.3718, 0.9766], ["O", 0.0483, 0.7142, 0.9494], ["O", 0.894, 0.8641, 0.9793], ["O", 0.117, 0.573, 0.6486], ["Al", 0.3003, 0.4048, 0.5111], ["Al", 0.0831, 0.598, 0.9093], ["Al", 0.8518, 0.6007, 0.8668], ["O", 0.3815, 0.8775, 0.967], ["O", 0.5846, 0.2655, 0.9502], ["Al", 0.8376, 0.25, 0.8399], ["O", 0.8098, 0.6851, 0.923], ["O", 0.2376, 0.2564, 0.498], ["O", 0.8052, 0.2703, 0.8964], ["Sc", 0.8125, 0.1223, 0.68], ["O", 0.2611, 0.3109, 0.8845], ["Sc", 0.7901, 0.9329, 0.5149], ["O", 0.136, 0.1158, 0.8671], ["O", 0.8208, 0.3562, 0.5732], ["O", 0.8932, 0.1455, 0.6229], ["N", 0.6845, 0.7953, 0.4969], ["O", 0.5276, 0.7561, 0.7846], ["Al", 0.6112, 0.6645, 0.5172], ["Al", 0.4838, 0.3567, 0.5999], ["O", 0.376, 0.4571, 0.8183], ["O", 0.1654, 0.1013, 0.6203], ["Al", 0.2928, 0.4594, 0.9042], ["O", 0.897, 0.8799, 0.4665], ["Sc", 0.2212, 0.0646, 0.7486], ["O", 0.1634, 0.829, 0.6298], ["O", 0.3362, 0.9167, 0.7594], ["O", 0.9142, 0.9118, 0.8892], ["Al", 0.6615, 0.6354, 0.9226], ["Al", 0.377, 0.3149, 0.7015], ["O", 0.7369, 0.3384, 0.8089], ["Al", 0.2897, 0.1653, 0.647], ["O", 0.2213, 0.066, 0.9383], ["N", 0.5215, 0.2444, 0.7236], ["Sc", 0.559, 0.4393, 0.8403], ["O", 0.9171, 0.7735, 0.663], ["O", 0.7448, 0.8016, 0.8195], ["O", 0.955, 0.8719, 0.8011], ["O", 0.9532, 0.4939, 0.8991], ["O", 0.9871, 0.2907, 0.8336], ["O", 0.392, 0.8595, 0.4659], ["Sc", 0.5996, 0.6396, 0.7402], ["O", 0.2726, 0.1799, 0.7037], ["Al", 0.7537, 0.2225, 0.598], ["Al", 0.5233, 0.4141, 0.944], ["Al", 0.2431, 0.9559, 0.6123], ["O", 0.4434, 0.7136, 0.8596], ["O", 0.8833, 0.9614, 0.7115], ["Al", 0.2332, 0.9973, 0.8836], ["N", 0.3938, 0.2919, 0.6421], ["O", 0.6872, 0.0074, 0.649], ["O", 0.4667, 0.6923, 0.5373], ["Al", 0.504, 0.0928, 0.8513], ["Sc", 0.5208, 0.0675, 0.6785], ["O", 0.3649, 0.0206, 0.6432], ["O", 0.1707, 0.8692, 0.8638], ["N", 0.674, 0.5849, 0.8669], ["N", 0.5698, 0.9381, 0.7171], ["Al", 0.6914, 0.1744, 0.9237], ["O", 0.0339, 0.2294, 0.5539], ["Al", 0.3263, 0.5706, 0.7227], ["O", 0.5495, 0.0226, 0.8025], ["O", 0.9918, 0.6995, 0.8717], ["O", 0.1357, 0.904, 0.7206], ["O", 0.0087, 0.4864, 0.7215], ["Sc", 0.8732, 0.6067, 0.6952], ["O", 0.1947, 0.5154, 0.5018], ["O", 0.4536, 0.4671, 0.8981], ["Al", 0.0952, 0.1874, 0.5039], ["O", 0.03, 0.4933, 0.5612], ["O", 0.1921, 0.5075, 0.946], ["Sc", 0.7516, 0.951, 0.8608], ["Al", 0.9942, 0.8452, 0.706], ["Al", 0.7681, 0.4783, 0.7823], ["O", 0.0914, 0.0301, 0.4906], ["O", 0.7644, 0.7292, 0.7365], ["Al", 0.8567, 0.7433, 0.7842], ["Al", 0.1674, 0.2052, 0.9128], ["Al", 0.1005, 0.1941, 0.8191], ["O", 0.711, 0.2573, 0.6527], ["O", 0.6907, 0.3067, 0.4925], ["Al", 0.1249, 0.628, 0.5341], ["N", 0.4992, 0.2492, 0.8324], ["O", 0.2564, 0.4276, 0.7112], ["Al", 0.3783, 0.6, 0.5692], ["Al", 0.0201, 0.8478, 0.8519], ["O", 0.9845, 0.7152, 0.7401], ["O", 0.6167, 0.5299, 0.7883], ["O", 0.4843, 0.0488, 0.4983], ["O", 0.8125, 0.0981, 0.825], ["Al", 0.1177, 0.4404, 0.6844], ["O", 0.5422, 0.9322, 0.576], ["N", 0.8842, 0.5814, 0.8051], ["Al", 0.3453, 0.3029, 0.8297], ["O", 0.6519, 0.5049, 0.957], ["O", 0.5972, 0.4702, 0.6256], ["O", 0.0285, 0.752, 0.5502], ["Al", 0.7443, 0.4864, 0.5976], ["O", 0.3989, 0.631, 0.6235], ["Al", 0.9177, 0.7952, 0.9279], ["Al", 0.0135, 0.4828, 0.6162], ["Al", 0.2473, 0.7957, 0.7361], ["Sc", 0.7095, 0.8521, 0.69], ["Sc", 0.8943, 0.0385, 0.772], ["Al", 0.498, 0.9071, 0.7675], ["Al", 0.9194, 0.356, 0.9224], ["Al", 0.521, 0.5944, 0.6551], ["O", 0.6173, 0.8455, 0.8803], ["O", 0.0576, 0.3527, 0.6442], ["O", 0.7968, 0.8639, 0.5802], ["O", 0.3946, 0.4395, 0.5579], ["O", 0.2644, 0.9275, 0.5568], ["O", 0.8626, 0.5347, 0.6316], ["Al", 0.6826, 0.9629, 0.595], ["O", 0.0455, 0.2654, 0.9414], ["Al", 0.2334, 0.6829, 0.6351]]}, "structure_after_r2scan": {"lattice_angstrom": [[11.115, 0.0, 0.0], [0.0, 11.115, 0.0], [0.0, 0.0, 31.42]], "sites_fractional": [["Ga", 0.9985, 0.9786, 0.4395], ["Ga", 0.2791, 0.2734, 0.4377], ["Ga", 0.0058, 0.4566, 0.4557], ["Ga", 0.2525, 0.773, 0.4463], ["Ga", 0.4882, 0.9748, 0.4447], ["Ga", 0.7448, 0.2225, 0.4458], ["Ga", 0.4977, 0.4832, 0.4358], ["Ga", 0.7621, 0.7767, 0.4456], ["P", 0.13, 0.3776, 0.3983], ["As", 0.3802, 0.1193, 0.399], ["P", 0.128, 0.8709, 0.3957], ["As", 0.372, 0.6304, 0.4009], ["P", 0.6286, 0.3603, 0.3965], ["As", 0.8864, 0.1275, 0.3985], ["P", 0.6291, 0.88, 0.3977], ["As", 0.8816, 0.6174, 0.4073], ["Ga", 0.0099, 0.2537, 0.3535], ["Ga", 0.2445, 0.0013, 0.3534], ["Ga", 0.9992, 0.741, 0.3558], ["Ga", 0.2481, 0.506, 0.3543], ["Ga", 0.504, 0.2466, 0.3524], ["Ga", 0.7478, 0.0046, 0.3541], ["Ga", 0.5064, 0.7517, 0.3551], ["Ga", 0.7497, 0.5021, 0.3568], ["P", 0.125, 0.125, 0.3095], ["As", 0.375, 0.375, 0.3095], ["P", 0.125, 0.625, 0.3095], ["As", 0.375, 0.875, 0.3095], ["P", 0.625, 0.125, 0.3095], ["As", 0.875, 0.375, 0.3095], ["P", 0.625, 0.625, 0.3095], ["As", 0.875, 0.875, 0.3095], ["Ga", 0.0044, 0.0, 0.2653], ["Ga", 0.2456, 0.25, 0.2653], ["Ga", 0.0044, 0.5, 0.2653], ["Ga", 0.2456, 0.75, 0.2653], ["Ga", 0.5044, 0.0, 0.2653], ["Ga", 0.7456, 0.25, 0.2653], ["Ga", 0.5044, 0.5, 0.2653], ["Ga", 0.7456, 0.75, 0.2653], ["P", 0.125, 0.375, 0.2211], ["As", 0.375, 0.125, 0.2211], ["P", 0.125, 0.875, 0.2211], ["As", 0.375, 0.625, 0.2211], ["P", 0.625, 0.375, 0.2211], ["As", 0.875, 0.125, 0.2211], ["P", 0.625, 0.875, 0.2211], ["As", 0.875, 0.625, 0.2211], ["Ga", 0.0044, 0.25, 0.1769], ["Ga", 0.2456, 0.0, 0.1769], ["Ga", 0.0044, 0.75, 0.1769], ["Ga", 0.2456, 0.5, 0.1769], ["Ga", 0.5044, 0.25, 0.1769], ["Ga", 0.7456, 0.0, 0.1769], ["Ga", 0.5044, 0.75, 0.1769], ["Ga", 0.7456, 0.5, 0.1769], ["P", 0.125, 0.125, 0.1327], ["As", 0.375, 0.375, 0.1327], ["P", 0.125, 0.625, 0.1327], ["As", 0.375, 0.875, 0.1327], ["P", 0.625, 0.125, 0.1327], ["As", 0.875, 0.375, 0.1327], ["P", 0.625, 0.625, 0.1327], ["As", 0.875, 0.875, 0.1327], ["Ga", 0.0091, 0.0008, 0.0878], ["Ga", 0.2436, 0.2475, 0.0874], ["Ga", 0.0009, 0.5028, 0.0884], ["Ga", 0.246, 0.7511, 0.0874], ["Ga", 0.506, 0.9988, 0.0874], ["Ga", 0.7491, 0.245, 0.0897], ["Ga", 0.5005, 0.506, 0.0879], ["Ga", 0.7421, 0.7491, 0.0871], ["P", 0.1214, 0.3772, 0.0442], ["As", 0.3678, 0.1146, 0.0414], ["P", 0.1315, 0.8807, 0.0411], ["As", 0.3672, 0.6278, 0.0409], ["P", 0.6202, 0.3665, 0.0495], ["As", 0.8804, 0.124, 0.0435], ["P", 0.6239, 0.8767, 0.0413], ["As", 0.8666, 0.618, 0.0418], ["Ga", 0.9811, 0.2768, 0.0011], ["Ga", 0.26, 0.9896, 0.9892], ["Ga", 0.9947, 0.7601, 0.0048], ["Ga", 0.2553, 0.4765, 0.998], ["Ga", 0.4771, 0.2671, 0.0056], ["Ga", 0.7722, 0.9811, 0.9995], ["Ga", 0.4743, 0.7769, 0.9985], ["Ga", 0.7411, 0.4709, 0.002], ["O", 0.0012, 0.9767, 0.568], ["O", 0.2663, 0.706, 0.6896], ["O", 0.0365, 0.1016, 0.7753], ["O", 0.7397, 0.0663, 0.9536], ["Sc", 0.6016, 0.3751, 0.6926], ["Al", 0.7144, 0.4656, 0.5023], ["O", 0.6789, 0.5573, 0.5491], ["N", 0.214, 0.653, 0.7668], ["O", 0.8702, 0.4808, 0.4965], ["O", 0.7143, 0.0848, 0.4786], ["O", 0.3782, 0.3932, 0.465], ["O", 0.602, 0.5523, 0.4755], ["Sc", 0.5917, 0.1902, 0.7768], ["Sc", 0.4375, 0.8363, 0.9046], ["N", 0.3805, 0.3822, 0.9796], ["Sc", 0.2982, 0.6295, 0.8258], ["Al", 0.5834, 0.7277, 0.838], ["O", 0.6114, 0.0883, 0.8836], ["O", 0.2099, 0.642, 0.5728], ["O", 0.7557, 0.1636, 0.7405], ["O", 0.1584, 0.7626, 0.4948], ["Sc", 0.4138, 0.8925, 0.5312], ["Sc", 0.0302, 0.5815, 0.7725], ["O", 0.5286, 0.7218, 0.9469], ["Al", 0.0027, 0.1209, 0.5939], ["Sc", 0.5951, 0.1667, 0.5203], ["O", 0.9817, 0.2992, 0.4819], ["O", 0.1856, 0.5696, 0.871], ["O", 0.5719, 0.2718, 0.5743], ["Sc", 0.9419, 0.8253, 0.6006], ["O", 0.3678, 0.0021, 0.8754], ["O", 0.2232, 0.2214, 0.7971], ["O", 0.6065, 0.6995, 0.6707], ["O", 0.7088, 0.0907, 0.5641], ["O", 0.7259, 0.4855, 0.7239], ["Al", 0.1014, 0.8904, 0.529], ["Al", 0.9347, 0.3699, 0.5357], ["N", 0.4558, 0.5215, 0.7048], ["O", 0.857, 0.3725, 0.9768], ["O", 0.031, 0.7168, 0.948], ["O", 0.881, 0.866, 0.9798], ["O", 0.0969, 0.5725, 0.6472], ["Al", 0.2748, 0.4089, 0.5085], ["Al", 0.0635, 0.5997, 0.9085], ["Al", 0.8314, 0.6028, 0.8665], ["O", 0.3674, 0.8797, 0.9674], ["O", 0.5701, 0.2677, 0.9507], ["Al", 0.8145, 0.2519, 0.8396], ["O", 0.7903, 0.6893, 0.922], ["O", 0.2222, 0.2582, 0.4967], ["O", 0.7858, 0.272, 0.8962], ["Sc", 0.7896, 0.1236, 0.68], ["O", 0.2416, 0.3134, 0.884], ["Sc", 0.7791, 0.9366, 0.5156], ["O", 0.117, 0.1183, 0.8667], ["O", 0.8019, 0.357, 0.5736], ["O", 0.8706, 0.1453, 0.6224], ["N", 0.6737, 0.7992, 0.4965], ["O", 0.5027, 0.7588, 0.7836], ["Al", 0.5972, 0.669, 0.5165], ["Al", 0.4601, 0.3586, 0.5985], ["O", 0.3531, 0.4594, 0.8191], ["O", 0.1425, 0.0995, 0.6196], ["Al", 0.2737, 0.4631, 0.9025], ["O", 0.8879, 0.8832, 0.4668], ["Sc", 0.1978, 0.067, 0.7479], ["O", 0.143, 0.8283, 0.6273], ["O", 0.3119, 0.9194, 0.7583], ["O", 0.8932, 0.9115, 0.8888], ["Al", 0.6433, 0.636, 0.9226], ["Al", 0.3534, 0.3181, 0.7002], ["O", 0.7131, 0.3404, 0.8088], ["Al", 0.2658, 0.1671, 0.6459], ["O", 0.2031, 0.0675, 0.9382], ["N", 0.498, 0.2473, 0.7225], ["Sc", 0.5367, 0.4423, 0.8408], ["O", 0.8971, 0.7751, 0.6624], ["O", 0.7198, 0.8048, 0.8189], ["O", 0.9303, 0.8741, 0.8008], ["O", 0.9336, 0.4954, 0.8991], ["O", 0.9639, 0.2911, 0.8322], ["O", 0.3807, 0.8611, 0.4655], ["Sc", 0.575, 0.6406, 0.7396], ["O", 0.25, 0.1818, 0.7026], ["Al", 0.7318, 0.224, 0.5979], ["Al", 0.5059, 0.4154, 0.9447], ["Al", 0.2239, 0.9562, 0.6115], ["O", 0.4223, 0.7118, 0.8594], ["O", 0.8576, 0.9627, 0.7113], ["Al", 0.2118, 0.9984, 0.8835], ["N", 0.3709, 0.2932, 0.6408], ["O", 0.6637, 0.0091, 0.649], ["O", 0.4504, 0.6932, 0.5357], ["Al", 0.4825, 0.0944, 0.852], ["Sc", 0.4981, 0.0748, 0.6777], ["O", 0.3437, 0.024, 0.6423], ["O", 0.1484, 0.8711, 0.8631], ["N", 0.6544, 0.5864, 0.8667], ["N", 0.5464, 0.9474, 0.7175], ["Al", 0.6739, 0.1755, 0.924], ["O", 0.0155, 0.2292, 0.5537], ["Al", 0.3014, 0.5732, 0.7218], ["O", 0.5253, 0.0245, 0.8027], ["O", 0.9723, 0.6989, 0.8698], ["O", 0.1117, 0.9068, 0.7192], ["O", 0.9852, 0.4925, 0.7211], ["Sc", 0.8489, 0.61, 0.6953], ["O", 0.1493, 0.5081, 0.4957], ["O", 0.4345, 0.4685, 0.8991], ["Al", 0.0796, 0.1883, 0.5038], ["O", 0.0125, 0.4927, 0.5621], ["O", 0.1784, 0.5116, 0.9455], ["Sc", 0.7291, 0.9523, 0.8613], ["Al", 0.9696, 0.8479, 0.7059], ["Al", 0.7429, 0.4805, 0.7824], ["O", 0.0792, 0.0313, 0.4903], ["O", 0.7395, 0.7328, 0.7362], ["Al", 0.8312, 0.7463, 0.7841], ["Al", 0.1502, 0.2066, 0.9127], ["Al", 0.0785, 0.1952, 0.8187], ["O", 0.6857, 0.2569, 0.6522], ["O", 0.6831, 0.3139, 0.4921], ["Al", 0.0987, 0.6288, 0.533], ["N", 0.4773, 0.2504, 0.8321], ["O", 0.2327, 0.4292, 0.7108], ["Al", 0.3598, 0.6037, 0.5678], ["Al", 0.9977, 0.8482, 0.8513], ["O", 0.9593, 0.7194, 0.7401], ["O", 0.5914, 0.5327, 0.7884], ["O", 0.4787, 0.0467, 0.4988], ["O", 0.7882, 0.1002, 0.8247], ["Al", 0.0938, 0.4427, 0.6845], ["O", 0.5193, 0.9243, 0.5781], ["N", 0.8591, 0.5843, 0.8043], ["Al", 0.3233, 0.3041, 0.8294], ["O", 0.6357, 0.5065, 0.9572], ["O", 0.5734, 0.4736, 0.6242], ["O", 0.0056, 0.7535, 0.5484], ["Al", 0.7225, 0.4876, 0.597], ["O", 0.3757, 0.6334, 0.6222], ["Al", 0.8987, 0.7981, 0.9285], ["Al", 0.9899, 0.4822, 0.6165], ["Al", 0.2234, 0.7984, 0.7348], ["Sc", 0.6827, 0.8571, 0.6905], ["Sc", 0.87, 0.0409, 0.7719], ["Al", 0.4732, 0.9105, 0.7675], ["Al", 0.901, 0.3568, 0.9223], ["Al", 0.4973, 0.5972, 0.6544], ["O", 0.5932, 0.8486, 0.8795], ["O", 0.0315, 0.3534, 0.6454], ["O", 0.7768, 0.8673, 0.5807], ["O", 0.3675, 0.4432, 0.5557], ["O", 0.2447, 0.9294, 0.5559], ["O", 0.8395, 0.5362, 0.6316], ["Al", 0.6595, 0.9628, 0.595], ["O", 0.0286, 0.2678, 0.9407], ["Al", 0.2117, 0.6828, 0.6335]]}, "definitions": "The barrier for holes is the channel's valence edge less the insulator's, and that for electrons is the insulator's conduction edge less the channel's. By our own rule, the glass's valence edge passes over one filled level for every 20 anions, which in oxides usually puts it 0.2 to 0.7 eV under the highest, and with nitrogen can put it further. Its conduction edge passes over up to as many empty levels that are spread over fewer than ten atoms.", "run_times": ["r²SCAN and HSE06 on the channel's crystal in our DFT code (8 atoms): 49 s on 16 vCPUs (AMD EPYC).", "melt, quench and vibrations of the glass with PET-MAD, 6 runs (119 atoms): 2,479 to 2,746 s each on 4 vCPUs (AMD EPYC).", "r²SCAN relaxation of the glass in our DFT code, 6 runs (119 atoms): 122 to 340 s each on 16 vCPUs (AMD EPYC, Intel Xeon).", "levels of the glass in our DFT code, once with HSE06 and twice with dielectric-dependent PBE0, 6 runs (119 atoms): 233 to 469 s each on 16 vCPUs (AMD EPYC, Intel Xeon).", "melt and quench of the insulator on the channel with PET-MAD, 10 runs (245 atoms): 1,205 to 2,861 s each on 16 vCPUs (AMD EPYC).", "r²SCAN relaxation of the stack in our DFT code, 10 runs (245 atoms): 169 to 344 s each on 16 vCPUs (AMD EPYC, Intel Xeon)."]}